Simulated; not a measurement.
{"formula": "CaCO3", "space_group": "C2/c", "property": "spin–orbit splittings at the band edges", "method": {"name": "r²SCAN with spin–orbit coupling", "program": "dft", "known_error": "In our tests on 11 semiconductors with no atom heavier than tellurium, r²SCAN's split-off energies were typically 5% under the measured ones (in Carrier and Wei, arXiv:cond-mat/0403409), while its gaps are usually too narrow, and its spin splittings have had only one test against measurement (Sakano et al., arXiv:1205.3005)."}, "notes": ["The bands, and so the gap, were made self-consistent with spin–orbit coupling, with no atom moved.", "The crystal has an inversion, which with time reversal keeps every level twofold, so no band's spins are split.", "Coordinates of k are in the reciprocal axes of the conventional cell.", "The remaining notes are on the crystal's structure and ground state.", "The gap in r²SCAN is typically 20 to 30% too narrow, by our tests."], "structure": {"cell": {"a": 12.323, "b": 7.181, "c": 9.389, "beta": 115.38}, "sites": [["Ca", "4c", 0.25, 0.25, 0], ["Ca", "8f", 0.0745, 0.2276, 0.4989], ["C", "4e", 0, 0.549, 0.25], ["C", "8f", 0.1907, 0.1026, 0.2658], ["O", "4e", 0, 0.37, 0.25], ["O", "8f", 0.0452, 0.3643, 0.8831], ["O", "8f", 0.1003, 0.0555, 0.1386], ["O", "8f", 0.1984, 0.0601, 0.4032], ["O", "8f", 0.2237, 0.3047, 0.7437]], "relaxed_in": "r²SCAN", "starting_structure": "a calculated one from the Materials Project"}, "values": {"r²SCAN_gap_without_the_coupling_eV": 5.8, "r²SCAN_gap_with_the_coupling_eV": 5.79, "valence_top_at": "near k = (1, 0.22, 0)", "conduction_bottom_at": "Γ", "valence_spin_splitting_meV": 0, "valence_spin_splitting_coefficient_α_eV_Å": 0, "conduction_spin_splitting_meV": 0, "conduction_spin_splitting_coefficient_α_eV_Å": 0}, "ground_state": {"method": "r²SCAN", "program": "dft", "energy_above_hull_meV_per_atom": 7, "magnetic_order": "none"}, "notes_on_the_results": {"notes": ["Without the coupling, the conduction edge at Γ has three levels within 44 meV. With it, the second pair of levels there lies 3.5 meV higher than the first, and the third 46 meV higher. The closest fit to one threefold level has a split-off energy of 5.0 meV. That doesn't count as a value, since unrelated levels can fit so small an energy by chance.", "Without the coupling, the valence edge isn't a threefold level that lies clear of the other bands, so it gets no split-off energy.", "The remaining notes are on the crystal's structure and ground state.", "The crystal lies 7 meV per atom above another structure of this formula, a measured one (COD 9000965) in space group R-3c."]}, "run_times": {"this_property": ["r²SCAN+SOC single point with band energies (30 atoms, 24 k-points, with a search for the band edges over many further k-points): 36 s on 16 vCPUs (AMD EPYC)."]}}